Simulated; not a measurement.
{"formula": "RaMn2As2", "space_group": "I4/mmm", "property": "refractive index and optical absorption", "method": {"name": "r²SCAN+rVV10 by independent particles, moved to HSE06's gap, without excitons, local fields, phonons or spin–orbit coupling", "program": "dft", "known_error": "We have no test on magnets, and in our tests on 54 other crystals with direct gaps over 1.2 eV, it missed the refractive index measured below the gap by 3% on average."}, "notes": ["In a magnet one shift for all transitions is crude, and those within an ion's own shell, which colour many such crystals, are missing.", "The onsets share the error of HSE06's gap. In our tests on 44 magnetic insulators of 3d metals, HSE06 missed the measured gap, mostly an edge of absorption, by 0.7 eV on average, and was usually too wide.", "Coordinates of k are in the reciprocal axes of the conventional cell.", "The remaining notes are on the crystal's structure and ground state.", "Nearly all the compounds of Ra from which the hull is built are copies of like elements' compounds, so a missing competing phase is likelier than usual.", "Without a U, the gap in r²SCAN+rVV10 of a compound with moments on an open d shell can be several times too narrow.", "r²SCAN+rVV10 can choose the wrong magnetic order, or give one to a crystal that really has none."], "caution": "Some of these results are doubtful; see the notes after them.", "values": {"refractive_index_at_long_wavelengths": 3.23, "electronic_permittivity": 10.4, "refractive_index_at_589_nm": 3.81, "refractive_index_at_589_nm_by_polarisation": {"across c": 3.72, "along c": 4.0}, "birefringence_at_long_wavelengths": 0.08, "birefringence_at_589_nm": 0.279, "abbe_number": null, "onset_of_direct_absorption_at_1_per_μm_eV": 1.37, "onset_above_band_gap_eV": 0.27, "onset_of_direct_absorption_at_10_per_μm_eV": 2.02, "direct_absorption_at_589_nm_per_μm": 16, "efficiency_of_an_ideal_solar_cell_0.5_μm_thick_by_direct_absorption_percent": 24.9}, "structure": {"cell": {"a": 4.182, "c": 13.655}, "sites": [["Ra", "2a", 0, 0, 0], ["Mn", "4d", 0, 0.5, 0.25], ["As", "4e", 0, 0, 0.3568]], "relaxed_in": "r²SCAN+rVV10", "starting_structure": "a guess, made by putting other elements into another crystal's structure, with its cell estimated from like compounds, by learned potentials and a fit to DFT's volumes"}, "ground_state": {"method": "r²SCAN+rVV10", "program": "dft", "energy_above_hull_meV_per_atom": 0, "magnetic_order": "antiferromagnetic"}, "notes_on_the_results": {"notes": ["Every transition is moved up by 0.52 eV, which makes the least direct gap 1.37 eV, as in HSE06. The band gap in HSE06 is 1.10 eV, and without phonons nothing is absorbed between the two.", "The transition across r²SCAN+rVV10's least direct gap, at a point near k = (0, 0, 0.69), is allowed: its Kane energy 2|p|²/m is 1.51 eV, as a mean over polarisations (2.3 across c and 0.00 along c). That is summed over the 2 transitions within about 0.03 eV of the lowest.", "Some polarisation reaches 1 per μm at 1.37 eV, and at 1.53 eV all of them do, a spread of 0.16 eV. By axis, it is first reached at 1.37 eV across c and 1.53 eV along c.", "Up to 8 eV, the mean ε₂, smoothed by 0.1 eV, has peaks of 14 at 3.0 eV and 9.2 at 6.5 eV.", "Light of 589 nm lies above the direct gap, so the index there is the real part of a complex one, which we haven't tested and which can change fast with the wavelength. The mean index rises by 0.1172 from 656 to 486 nm, for an Abbe number of 23.9, which doesn't count, since the crystal absorbs at or near those wavelengths.", "Sunlight (AM1.5G) offers 44.2 mA/cm² above the band gap of 1.10 eV, of which a film 500 nm thick on a mirror, with no reflection at its front, absorbs 33.7 by direct transitions. With only the radiative loss of a perfect absorber with that gap, a film's efficiency would be 24.9%."]}, "run_times": {"this_property": ["HSE06 single point with band energies (5 atoms, 75 k-points, bands at 6 k-points, spin-polarised): 23 s on 16 vCPUs (AMD EPYC).", "HSE06 single point (5 atoms, 75 k-points, spin-polarised): 17 s on 16 vCPUs (AMD EPYC).", "r²SCAN+rVV10 single point with independent-particle optics, 2 runs (5 atoms, 400 k-points, spin-polarised): 67 s (1 k-point for the optics, 24 empty bands) and 14 min (38 empty bands, k·p interpolation between the k-points) on 4 vCPUs (AMD EPYC).", "Together these used 70 vCPU-minutes."]}}